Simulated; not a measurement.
{"formula": "Ag3HfCl8", "space_group": "C222", "property": "orbital make-up of the electronic states", "method": {"name": "r²SCAN+rVV10, with Löwdin's projections of the states", "program": "our DFT code", "known_error": "In our tests on 61 crystals, our DFT code and VASP agreed within 0.05 eV on a centre and 1 point on a share nine times in ten, but another choice of orbitals often changes a share by 10 to 60% of itself, and typically moves a centre by 0.1 eV, or by 0.3 for an early metal's d and 0.7 for a metal's p."}, "notes": ["Our DFT code projects the states on free atoms' orbitals, made orthogonal by Löwdin's method, and our own script averages over energy, so counts and shares are approximate.", "A shell's centre is the mean energy of the middle 80% of its filled states, over all its element's atoms, and its marks are the means around their 10% and 90% points. Its count includes its share of the bonds, so a formally empty shell has one too.", "Energies are from the Fermi level, and states are counted down to −12 eV, or −17 for Hf 5d and Cl 3p. A shell may have gaps between its marks, so its centre is a mean and needn't be a level. Weight in a distant band can pull a mark far out, and the centre too.", "Densities of states are of both spins, and are converged to about 5%, except beside narrow peaks and in dips. Those at the Fermi level are averaged over about 0.1 eV, so beside a steep edge they take in its tail.", "The rest of the states lies in shells that aren't named, such as most elements' outer s, or in no orbital, as between the atoms. Most metals' empty p shells aren't projected on, so their neighbours' counts and shares take in part of that weight.", "These states are calculated without spin–orbit coupling, which would split Hf 5d.", "The remaining notes are on the crystal's structure and ground state.", "Without a U, r²SCAN+rVV10 can turn an insulating oxide or halide with moments into a metal.", "r²SCAN+rVV10 can give a metal moments that are too large, or that the real one lacks, and can choose the wrong order."], "caution": "The crystal's structure or ground state is in some doubt; see the notes after the results.", "values": {"filled_shells": {"Ag 4d": {"electrons_per_atom": 9.8, "centre_eV": -2.53, "lower_mark_eV": -4.2, "upper_mark_eV": -0.9}, "Hf 5d": {"electrons_per_atom": 2.4, "centre_eV": null, "lower_mark_eV": null, "upper_mark_eV": -2.5}, "Cl 3p": {"electrons_per_atom": 5.4, "centre_eV": -2.97, "lower_mark_eV": -4.6, "upper_mark_eV": -1.0}}, "states_at_the_fermi_level_per_eV_per_atom": 0.37, "mean_states_per_eV_per_atom_in_ranges_from_the_fermi_level": {"−1.5 to 0 eV": 0.76, "−0.3 to 0 eV": 0.54, "0 to 0.3 eV": 0.19, "0 to 1.5 eV": 0.054}, "shares_at_the_fermi_level_percent": {"Cl 3p": 53, "Ag 4d": 43, "Hf 5d": 1, "the rest": 3}, "states_at_the_fermi_level_per_eV_per_atom_of_its_element": {"Ag 4d": 0.63, "Hf 5d": 0.039, "Cl 3p": 0.29}}, "structure": {"cell": {"a": 7.077, "b": 10.965, "c": 7.667}, "sites": [["Ag", "2a", 0, 0, 0], ["Ag", "4k", 0.25, 0.25, 0.7637], ["Hf", "2d", 0, 0, 0.5], ["Cl", "4g", 0, 0.2301, 0], ["Cl", "4h", 0, 0.2269, 0.5], ["Cl", "8l", 0.2501, -0.0039, 0.7209]], "relaxed_in": "r²SCAN+rVV10", "starting_structure": "a calculated one from the Alexandria database"}, "ground_state": {"method": "r²SCAN+rVV10", "program": "our DFT code", "energy_above_hull_meV_per_atom": 30, "magnetic_order": "ferromagnetic", "kind_of_order_is_decided_in_this_method": false}, "notes_on_the_results": {"notes": ["Part of Hf 5d lies far down, among the s bands, which pull its lower mark down to −15.2 eV, and can pull its centre too, which comes out at −5.20 eV, so neither is given as a value.", "Within 1.5 eV of the Fermi level the density of states, per eV and atom and averaged over about 0.1 eV, is highest (1.37) at −1.25 eV. It stays above half of that from −1.48 to −0.93 eV. Within 1.5 eV of the Fermi level it is lowest (0.000) at the upper end of that range.", "The remaining notes are on the crystal's structure and ground state.", "The magnetic order is undecided, since a rougher run with opposed spins, which are slight within the atomic spheres, ended near or below parallel spins and wasn't followed up.", "The ground state's Fermi level lies about 0.6 eV below a gap of about 2.2 eV, with 1 hole between them for every 12 atoms."]}, "run_times": {"this_property": ["Our DFT code, r²SCAN+rVV10 single point with density of states (12 atoms, 180 k-points, 1,089-point k-mesh for the density of states, spin-polarised): 2.6 min on 16 vCPUs (Intel Xeon)."]}}